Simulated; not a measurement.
{"formula": "MnH2S2", "space_group": "C2/m", "property": "Bader charges", "method": {"name": "r²SCAN+rVV10, with Bader's analysis of the density", "program": "our DFT code", "known_error": "In our tests on over 100 crystals, our DFT code's and VASP's mean charges of an element differed by 0.01 e in the median, and by about 0.3 e at most, in perchlorates, where our DFT code's match a calculation with all the electrons."}, "notes": ["A Bader charge is not an oxidation state: in a salt it's usually smaller, and in an alloy it also counts how the atoms share the space.", "Our own script averages the atoms' charges, and gives any maximum of the density on a bond between two like atoms of a non-metal or metalloid to those atoms.", "The remaining notes are on the crystal's structure and ground state.", "A non-collinear magnetic order, of which none was calculated, may be lower.", "Without a U, the gap in r²SCAN+rVV10 of a compound with moments on an open d shell can be several times too narrow.", "r²SCAN+rVV10 can choose the wrong magnetic order, or give one to a crystal that really has none."], "caution": "The crystal's structure or ground state is in some doubt; see the notes after the results.", "structure": {"cell": {"a": 5.735, "b": 3.338, "c": 8.382, "beta": 90.98}, "sites": [["Mn", "2a", 0, 0, 0], ["H", "4i", 0.0511, 0, 0.5281], ["S", "4i", 0.3306, 0, 0.8419]], "relaxed_in": "r²SCAN+rVV10", "starting_structure": "a calculated one from the Alexandria database"}, "values": {"mean_charges_e": {"Mn": 1.34, "H": 0.0, "S": -0.67}, "mean_basin_volumes_Å3": {"Mn": 8.8, "H": 10.2, "S": 25.2}}, "ground_state": {"method": "r²SCAN+rVV10", "program": "our DFT code", "energy_above_hull_meV_per_atom": 79, "magnetic_order": "antiferromagnetic"}, "notes_on_the_results": {"notes": ["The remaining notes are on the crystal's structure and ground state.", "In its magnetic order, a distortion shifts atoms by up to 0.03 Å, which is averaged out in the structure that is given."]}, "run_times": {"this_property": ["Our DFT code, r²SCAN+rVV10 single point with Bader charges (20 atoms, 144 k-points, spin-polarised): 31 s on 16 vCPUs (Intel Xeon)."]}}